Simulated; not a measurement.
{"formula": "Ag2TiTeO6", "space_group": "R3", "property": "Seebeck coefficient against doping and temperature", "of": {"carriers": "holes"}, "method": {"name": "Boltzmann equation at a constant relaxation time, on r²SCAN's bands with spin–orbit coupling", "program": "The DFT code and BoltzTraP2 26.3.1", "known_error": "In our only tests with gaps over 1 eV in r²SCAN, on three oxides and TiCoSb, whose gaps reach 2.2 eV, it fell short of all 14 measured coefficients, typically by a third."}, "notes": ["BoltzTraP2 interpolated the bands from 245 k-points that symmetry leaves distinct, and misses further points near the edges by about 1 meV.", "Each mass is that of one parabolic band with as many holes and the same conductivity or Seebeck coefficient. Those are of the holes alone, and count the undoped crystal's own among them.", "The values without an axis are for grains of all orientations side by side.", "While one sign of carrier conducts, the coefficient depends on how the relaxation time changes with energy, and not on its length. The second set of values has scattering in proportion to the density of states, which in doped crystals missed measurements by more, nearly always falling short, and sometimes had the wrong sign.", "Doping only moves the Fermi level in the static crystal's bands, which is crude at 10²¹ per cm³. Phonon drag and polarons are left out, and whether the crystal can be so doped or so heated isn't calculated.", "The remaining notes are on the crystal's structure and ground state.", "r²SCAN puts Cu's and Ag's filled d levels too high, so such a compound's gap is typically 0.8 to 1.5 eV too narrow, and can close."], "caution": "Some of these results are doubtful; see the notes after them.", "structure": {"cell": {"a": 5.242, "c": 16.59}, "sites": [["Ag", "3a", 0, 0, 0], ["Ag", "3a", 0, 0, 0.2819], ["Ti", "3a", 0, 0, 0.4804], ["Te", "3a", 0, 0, 0.7997], ["O", "9b", 0.0032, 0.3928, 0.0721], ["O", "9b", 0.0588, 0.7121, 0.5368]], "relaxed_in": "r²SCAN", "starting_structure": "a calculated one, made by putting other elements into a structure from the Materials Project or the Crystallography Open Database and relaxing it with the learned potential PET-OMat"}, "values": {"net_doping_per_cm3": [1e+18, 1e+19, 1e+20, 1e+21], "seebeck_coefficient_microvolt_per_K": {"300 K": [774, 575, 377, 183], "600 K": [828, 629, 431, 232], "900 K": [554, 652, 457, 258]}, "seebeck_coefficient_with_scattering_by_density_of_states_microvolt_per_K": {"300 K": [725, 526, 330, 147], "600 K": [806, 609, 411, 217], "900 K": [-673, 495, 448, 253]}, "seebeck_coefficient_by_axis_microvolt_per_K": {"a": {"300 K": [770, 572, 374, 180], "600 K": [823, 624, 426, 227], "900 K": [293, 642, 452, 253]}, "c": {"300 K": [776, 578, 380, 186], "600 K": [831, 633, 434, 236], "900 K": [804, 658, 460, 261]}}, "conductivity_over_relaxation_time_1e18_per_ohm_m_s": {"300 K": [0.0088, 0.088, 0.87, 8.1], "600 K": [0.0062, 0.062, 0.62, 5.9], "900 K": [0.0058, 0.047, 0.47, 4.5]}, "conductivity_over_relaxation_time_by_axis_1e18_per_ohm_m_s": {"a": {"300 K": [0.0056, 0.056, 0.56, 5.2], "600 K": [0.0039, 0.038, 0.38, 3.6], "900 K": [0.0043, 0.029, 0.28, 2.7]}, "c": {"300 K": [0.015, 0.15, 1.5, 14], "600 K": [0.011, 0.11, 1.1, 10], "900 K": [0.0089, 0.085, 0.84, 8.1]}}, "undoped_seebeck_coefficient_microvolt_per_K": {"900 K": -580}, "undoped_seebeck_coefficient_with_scattering_by_density_of_states_microvolt_per_K": {"900 K": -664}, "undoped_seebeck_coefficient_by_axis_microvolt_per_K": {"a": {"900 K": -678}, "c": {"900 K": 14}}, "undoped_conductivity_over_relaxation_time_1e18_per_ohm_m_s": {"900 K": 0.0073}, "undoped_conductivity_over_relaxation_time_by_axis_1e18_per_ohm_m_s": {"a": {"900 K": 0.0094}, "c": {"900 K": 0.0031}}, "undoped_carriers_of_each_sign_per_cm3": {"900 K": 1.5e+17}, "fermi_level_below_the_valence_band_top_eV": {"300 K": [-0.17, -0.11, -0.05, 0.02], "600 K": [-0.4, -0.28, -0.16, -0.04], "900 K": [-0.64, -0.47, -0.29, -0.1]}, "conductivity_mass_in_electron_masses": {"300 K": [3.2, 3.2, 3.2, 3.5], "600 K": [4.5, 4.5, 4.6, 4.8], "900 K": [6.0, 6.0, 6.0, 6.3]}, "seebeck_mass_in_electron_masses": {"300 K": [8.8, 8.8, 8.7, 8.3], "600 K": [6.7, 6.6, 6.6, 6.3], "900 K": [5.4, 5.4, 5.4, 5.2]}, "highest_power_factor_over_relaxation_time_1e10_W_per_m_K2_s": {"300 K": 27, "600 K": 32, "900 K": 30}, "doping_at_that_power_factor_per_cm3": {"300 K": 1e+21, "600 K": 1e+21, "900 K": 1e+21}, "seebeck_coefficient_at_that_power_factor_microvolt_per_K": {"300 K": 183, "600 K": 232, "900 K": 258}, "gap_of_these_bands_eV": 1.27}, "ground_state": {"method": "r²SCAN", "program": "dft", "energy_above_hull_meV_per_atom": 0, "magnetic_order": "none"}, "notes_on_the_results": {"notes": ["The undoped crystal's own electrons and holes change the coefficient by 10 μV/K or more up to 10¹⁸ per cm³ at 900 K, and the second set's often at heavier doping and lower temperature too. Those values hang on the gap, and on giving electrons and holes the same relaxation time. r²SCAN usually makes a gap too narrow. HSE06 gives these bands a gap of 2.41 eV.", "The bands have a gap of 1.27 eV, against a gap of 1.31 eV without spin–orbit coupling.", "Within 0.3 eV of their top, the valence bands have maxima at a point near k = (0.29, −0.06, 0.63) (6 valleys) and at Γ (one valley, in one spin–orbit branch, 0.04 eV lower). Here k is in the reciprocal axes of the conventional cell. Valleys with a barrier of under 15 meV between them count as one. Where the coupling parts the spins, a valley that is named for a point may lie beside it.", "The undoped values hang on the gap, and the coefficient above all on the assumption that electrons and holes have the same relaxation time. At 300 and 600 K the gap is too wide for the sums to give them.", "The highest power factor is sought among the dopings of 10¹⁷ to 10²¹ per cm³ that give the coefficient the carriers' own sign, and leave the Fermi level within 0.5 eV of the gap. At 300, 600 and 900 K it is still rising at one of those limits."]}, "run_times": {"this_property": ["r²SCAN+SOC single point with band energies, 3 runs (10 atoms, 81 k-points): from 10 s (bands at 19 k-points) to 34 s (bands at 202 k-points) on 16 vCPUs (AMD EPYC), summing to 55 s.", "BoltzTraP2, band interpolation and Boltzmann transport (10 atoms, 16 bands, 245 irreducible k-points): 12 s on 4 vCPUs (Intel Xeon).", "BoltzTraP2, band interpolation and search for valleys (10 atoms, 16 bands, 245 irreducible k-points): 4 s on 4 vCPUs (Intel Xeon).", "Together these used 16 vCPU-minutes."]}}